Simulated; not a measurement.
{"formula": "CaY2Cu3", "space_group": "P4/mmm", "property": "Bader charges", "method": {"name": "r²SCAN, with Bader's analysis of the density", "program": "our DFT code", "known_error": "In our tests on over 100 crystals, our DFT code's and VASP's mean charges of an element differed by 0.01 e in the median, and by about 0.3 e at most, in perchlorates, where our DFT code's match a calculation with all the electrons."}, "notes": ["A Bader charge is not an oxidation state: in a salt it's usually smaller, and in an alloy it also counts how the atoms share the space.", "Our own script averages the atoms' charges, and gives any maximum of the density on a bond between two like atoms of a non-metal or metalloid to those atoms.", "Electrons between the atoms, as in an electride, count as an atom's unless the density has a maximum there."], "values": {"mean_charges_e": {"Ca": 1.29, "Y": 1.51, "Cu": -1.43}, "mean_basin_volumes_Å3": {"Ca": 15.2, "Y": 16.6, "Cu": 26.4}}, "structure": {"cell": {"a": 3.485, "c": 10.494}, "sites": [["Ca", "1a", 0, 0, 0], ["Y", "2g", 0, 0, 0.335], ["Cu", "1d", 0.5, 0.5, 0.5], ["Cu", "2h", 0.5, 0.5, 0.186]], "relaxed_in": "r²SCAN", "starting_structure": "a calculated one from the Alexandria database"}, "ground_state": {"method": "r²SCAN", "program": "our DFT code", "energy_above_hull_meV_per_atom": 51, "magnetic_order": "none"}, "run_times": {"this_property": ["Our DFT code, r²SCAN single point with Bader charges (6 atoms, 726 k-points): 15 s on 4 vCPUs (AMD EPYC)."]}}